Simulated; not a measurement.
{"series": "A free film of body-centred tetragonal (P4₂/mnm) AlN with (100) faces, 6 layers of cations thick, in a 2×1 cell, at its crystal's own lattice, with n × (H2O taken up) on each face of the cell", "what_changes": "the number n", "about": "These values are gathered from the members' own records, and the series may have further members that aren't given here. A pair of members is compared in the methods that have both. The methods disagree on it if two put it in opposite orders, each by more than any stated margin, and it's otherwise too close to tell if one is within that margin. Signs are counted likewise. A percentage is null where the mean size is within the margin. Agreement between methods doesn't show that they're right.", "quantities": [{"quantity": "the mean surface energy of its two faces, against free H2O at 0 K, in J/m²", "methods_and_checks": ["Single points, in VASP unless another code is named, on r²SCAN+rVV10 structures that the learned potential PET-MAD searched, at 0 K with static nuclei. One-shot HSE06 is HSE06's energy and levels on r²SCAN+rVV10's orbitals, without self-consistency. r²SCAN+rVV10's adsorption energies of water, with no vibrations, against 10 heats measured on oxides' powders: 39% off on average (our mark is 25%), and 10 are too large in size; the changes between them are 59% off (mark 50%), and 26 of 33 go the right way. This missed our marks. r²SCAN+rVV10's adsorption energies of water and ammonia, with no vibrations, against 6 from thermal desorption off single faces of TiO2 and MgO: 24% off on average (our mark is 25%), and 5 are too large in size; the changes between them are 40% off (mark 50%), and 6 of 6 go the right way. This met our marks. r²SCAN+rVV10's surface energies with water, against 7 measured on powders: 62% off on average (our mark is 25%), and 0 are too large in size; the changes between them are 92% off (mark 50%), and 13 of 17 go the right way. This missed our marks. A search with twice the effort, from another seed, found a lower form, by over 0.02 J/m², in 3 of 34 films with an ending or moved ions that keep their phase. The largest gain was 0.09 J/m², or 8% of their mean surface energy. The records give the forms so found, but a film with no such start may have missed as much."], "members": [{"member": "n = 2", "note": "It lies on another cut of the crystal than the one that breaks the fewest bonds, on which it ended higher or left its phase. Its cut leaves part of a rumpled layer on each face, so each of its layers here joins parts of two. Like films may lie on either cut, and a difference between them can be mainly due to that. The bare film that its change counts from lies on another cut of the crystal, so that change includes rearranging the film from one cut to the other.", "r²SCAN+rVV10": -1.077, "r²SCAN": -1.15, "PBEsol": -1.055, "LDA": -1.237, "one-shot HSE06": -0.997}, {"member": "n = 3", "r²SCAN+rVV10": -1.87, "r²SCAN": -1.877, "PBEsol": -1.72, "LDA": -2.112, "one-shot HSE06": -1.617}], "agreement": {"margin": 0.02, "all methods": {"on_each_member's_sign": {"agree": 2, "disagree": 0}, "on_each_pair's_order": {"agree": 1, "disagree": 0}}, "r²SCAN against r²SCAN+rVV10": {"on_each_member's_sign": {"agree": 2, "disagree": 0}, "on_each_pair's_order": {"agree": 1, "disagree": 0}, "mean_difference": -0.04, "mean_absolute_difference_as_percent_of_the_mean_size": 2.7, "mean_absolute_difference_in_changes_between_members_as_percent_of_their_mean_size": 8.3}, "PBEsol against r²SCAN+rVV10": {"on_each_member's_sign": {"agree": 2, "disagree": 0}, "on_each_pair's_order": {"agree": 1, "disagree": 0}, "mean_difference": 0.086, "mean_absolute_difference_as_percent_of_the_mean_size": 5.8, "mean_absolute_difference_in_changes_between_members_as_percent_of_their_mean_size": 16.1}, "LDA against r²SCAN+rVV10": {"on_each_member's_sign": {"agree": 2, "disagree": 0}, "on_each_pair's_order": {"agree": 1, "disagree": 0}, "mean_difference": -0.201, "mean_absolute_difference_as_percent_of_the_mean_size": 13.6, "mean_absolute_difference_in_changes_between_members_as_percent_of_their_mean_size": 10.3}, "one-shot HSE06 against r²SCAN+rVV10": {"on_each_member's_sign": {"agree": 2, "disagree": 0}, "on_each_pair's_order": {"agree": 1, "disagree": 0}, "mean_difference": 0.167, "mean_absolute_difference_as_percent_of_the_mean_size": 11.3, "mean_absolute_difference_in_changes_between_members_as_percent_of_their_mean_size": 21.8}}}, {"quantity": "the film's energy over the compound's usual crystal, against free H2O at 0 K, in meV per cation", "methods_and_checks": ["Single points, in VASP unless another code is named, on r²SCAN+rVV10 structures that the learned potential PET-MAD searched, at 0 K with static nuclei. One-shot HSE06 is HSE06's energy and levels on r²SCAN+rVV10's orbitals, without self-consistency. r²SCAN+rVV10's adsorption energies of water, with no vibrations, against 10 heats measured on oxides' powders: 39% off on average (our mark is 25%), and 10 are too large in size; the changes between them are 59% off (mark 50%), and 26 of 33 go the right way. This missed our marks. r²SCAN+rVV10's adsorption energies of water and ammonia, with no vibrations, against 6 from thermal desorption off single faces of TiO2 and MgO: 24% off on average (our mark is 25%), and 5 are too large in size; the changes between them are 40% off (mark 50%), and 6 of 6 go the right way. This met our marks. r²SCAN+rVV10's surface energies with water, against 7 measured on powders: 62% off on average (our mark is 25%), and 0 are too large in size; the changes between them are 92% off (mark 50%), and 13 of 17 go the right way. This missed our marks. A search with twice the effort, from another seed, found a lower form, by over 0.02 J/m², in 3 of 34 films with an ending or moved ions that keep their phase. The largest gain was 0.09 J/m², or 8% of their mean surface energy. The records give the forms so found, but a film with no such start may have missed as much."], "members": [{"member": "n = 2", "note": "It lies on another cut of the crystal than the one that breaks the fewest bonds, on which it ended higher or left its phase. Its cut leaves part of a rumpled layer on each face, so each of its layers here joins parts of two. Like films may lie on either cut, and a difference between them can be mainly due to that. The bare film that its change counts from lies on another cut of the crystal, so that change includes rearranging the film from one cut to the other.", "r²SCAN+rVV10": -111.4, "r²SCAN": -131.7, "PBEsol": -102.4, "LDA": -129.0, "one-shot HSE06": -102.7}, {"member": "n = 3", "r²SCAN+rVV10": -246.1, "r²SCAN": -255.3, "PBEsol": -215.4, "LDA": -277.7, "one-shot HSE06": -208.0}], "agreement": {"margin": 3.0, "all methods": {"on_each_member's_sign": {"agree": 2, "disagree": 0}, "on_each_pair's_order": {"agree": 1, "disagree": 0}}, "r²SCAN against r²SCAN+rVV10": {"on_each_member's_sign": {"agree": 2, "disagree": 0}, "on_each_pair's_order": {"agree": 1, "disagree": 0}, "mean_difference": -14.8, "mean_absolute_difference_as_percent_of_the_mean_size": 8.3, "mean_absolute_difference_in_changes_between_members_as_percent_of_their_mean_size": 8.2}, "PBEsol against r²SCAN+rVV10": {"on_each_member's_sign": {"agree": 2, "disagree": 0}, "on_each_pair's_order": {"agree": 1, "disagree": 0}, "mean_difference": 19.8, "mean_absolute_difference_as_percent_of_the_mean_size": 11.1, "mean_absolute_difference_in_changes_between_members_as_percent_of_their_mean_size": 16.1}, "LDA against r²SCAN+rVV10": {"on_each_member's_sign": {"agree": 2, "disagree": 0}, "on_each_pair's_order": {"agree": 1, "disagree": 0}, "mean_difference": -24.6, "mean_absolute_difference_as_percent_of_the_mean_size": 13.8, "mean_absolute_difference_in_changes_between_members_as_percent_of_their_mean_size": 10.4}, "one-shot HSE06 against r²SCAN+rVV10": {"on_each_member's_sign": {"agree": 2, "disagree": 0}, "on_each_pair's_order": {"agree": 1, "disagree": 0}, "mean_difference": 23.4, "mean_absolute_difference_as_percent_of_the_mean_size": 13.1, "mean_absolute_difference_in_changes_between_members_as_percent_of_their_mean_size": 21.8}}}, {"quantity": "the film's gap, in eV", "methods_and_checks": ["Single points, in VASP unless another code is named, on r²SCAN+rVV10 structures that the learned potential PET-MAD searched, at 0 K with static nuclei. One-shot HSE06 is HSE06's energy and levels on r²SCAN+rVV10's orbitals, without self-consistency. The crystals' ionisation energies in HSE06, one-shot or self-consistent, against 9 from photoemission on oxides and GaN: 7% off on average (our mark is 10%), and 3 are too large in size; the changes between them are 71% off (mark 50%), and 24 of 27 go the right way. This missed our marks. A search with twice the effort, from another seed, found a lower form, by over 0.02 J/m², in 3 of 34 films with an ending or moved ions that keep their phase. The largest gain was 0.09 J/m², or 8% of their mean surface energy. The records give the forms so found, but a film with no such start may have missed as much. With hydrogen on the faces, the levels depend on which of several nearly tied arrangements is lowest. In 33 of our first 94 watered films with several forms, those within 0.1 eV of each other differed by over 0.5 eV in the vacuum's step, and by up to 1.9 eV, or 30% of an ionisation energy. One-shot gaps are wider than self-consistent ones by 10% in TiO2, 32% in CeO2, and within 5% of them in our other compounds that had both."], "members": [{"member": "n = 2", "note": "It lies on another cut of the crystal than the one that breaks the fewest bonds, on which it ended higher or left its phase. Its cut leaves part of a rumpled layer on each face, so each of its layers here joins parts of two. Like films may lie on either cut, and a difference between them can be mainly due to that. The bare film that its change counts from lies on another cut of the crystal, so that change includes rearranging the film from one cut to the other.", "r²SCAN+rVV10": 4.51, "one-shot HSE06": 5.18}, {"member": "n = 3", "r²SCAN+rVV10": 4.18, "one-shot HSE06": 4.97}], "agreement": {"margin": 0.05, "one-shot HSE06 against r²SCAN+rVV10": {"on_each_member's_sign": {"agree": 2, "disagree": 0}, "on_each_pair's_order": {"agree": 1, "disagree": 0}, "mean_difference": 0.73, "mean_absolute_difference_as_percent_of_the_mean_size": 16.8, "mean_absolute_difference_in_changes_between_members_as_percent_of_their_mean_size": 36.4}}}, {"quantity": "the crystal's ionisation energy through the film's faces, as their mean, in eV", "methods_and_checks": ["Single points, in VASP unless another code is named, on r²SCAN+rVV10 structures that the learned potential PET-MAD searched, at 0 K with static nuclei. One-shot HSE06 is HSE06's energy and levels on r²SCAN+rVV10's orbitals, without self-consistency. The crystals' ionisation energies in HSE06, one-shot or self-consistent, against 9 from photoemission on oxides and GaN: 7% off on average (our mark is 10%), and 3 are too large in size; the changes between them are 71% off (mark 50%), and 24 of 27 go the right way. This missed our marks. A search with twice the effort, from another seed, found a lower form, by over 0.02 J/m², in 3 of 34 films with an ending or moved ions that keep their phase. The largest gain was 0.09 J/m², or 8% of their mean surface energy. The records give the forms so found, but a film with no such start may have missed as much. With hydrogen on the faces, the levels depend on which of several nearly tied arrangements is lowest. In 33 of our first 94 watered films with several forms, those within 0.1 eV of each other differed by over 0.5 eV in the vacuum's step, and by up to 1.9 eV, or 30% of an ionisation energy. One-shot gaps are wider than self-consistent ones by 10% in TiO2, 32% in CeO2, and within 5% of them in our other compounds that had both."], "members": [{"member": "n = 2", "note": "It lies on another cut of the crystal than the one that breaks the fewest bonds, on which it ended higher or left its phase. Its cut leaves part of a rumpled layer on each face, so each of its layers here joins parts of two. Like films may lie on either cut, and a difference between them can be mainly due to that. The bare film that its change counts from lies on another cut of the crystal, so that change includes rearranging the film from one cut to the other.", "r²SCAN+rVV10": 5.58, "one-shot HSE06": 6.15}, {"member": "n = 3", "r²SCAN+rVV10": 5.49, "one-shot HSE06": 6.05}], "agreement": {"margin": 0.05, "one-shot HSE06 against r²SCAN+rVV10": {"on_each_member's_sign": {"agree": 2, "disagree": 0}, "on_each_pair's_order": {"agree": 1, "disagree": 0}, "mean_difference": 0.565, "mean_absolute_difference_as_percent_of_the_mean_size": 10.2, "mean_absolute_difference_in_changes_between_members_as_percent_of_their_mean_size": 11.1}}}, {"quantity": "the energy of the change from the bare film, against free H2O at 0 K, in eV for each (H2O taken up)", "methods_and_checks": ["Single points, in VASP unless another code is named, on r²SCAN+rVV10 structures that the learned potential PET-MAD searched, at 0 K with static nuclei. One-shot HSE06 is HSE06's energy and levels on r²SCAN+rVV10's orbitals, without self-consistency. r²SCAN+rVV10's adsorption energies of water, with no vibrations, against 10 heats measured on oxides' powders: 39% off on average (our mark is 25%), and 10 are too large in size; the changes between them are 59% off (mark 50%), and 26 of 33 go the right way. This missed our marks. r²SCAN+rVV10's adsorption energies of water and ammonia, with no vibrations, against 6 from thermal desorption off single faces of TiO2 and MgO: 24% off on average (our mark is 25%), and 5 are too large in size; the changes between them are 40% off (mark 50%), and 6 of 6 go the right way. This met our marks. r²SCAN+rVV10's surface energies with water, against 7 measured on powders: 62% off on average (our mark is 25%), and 0 are too large in size; the changes between them are 92% off (mark 50%), and 13 of 17 go the right way. This missed our marks. A search with twice the effort, from another seed, found a lower form, by over 0.02 J/m², in 3 of 34 films with an ending or moved ions that keep their phase. The largest gain was 0.09 J/m², or 8% of their mean surface energy. The records give the forms so found, but a film with no such start may have missed as much."], "members": [{"member": "n = 2", "note": "It lies on another cut of the crystal than the one that breaks the fewest bonds, on which it ended higher or left its phase. Its cut leaves part of a rumpled layer on each face, so each of its layers here joins parts of two. Like films may lie on either cut, and a difference between them can be mainly due to that. The bare film that its change counts from lies on another cut of the crystal, so that change includes rearranging the film from one cut to the other.", "r²SCAN+rVV10": -3.073, "r²SCAN": -2.966, "PBEsol": -2.803, "LDA": -3.076, "one-shot HSE06": -2.718}, {"member": "n = 3", "r²SCAN+rVV10": -2.587, "r²SCAN": -2.472, "PBEsol": -2.321, "LDA": -2.646, "one-shot HSE06": -2.233}], "agreement": {"margin": 0.03, "all methods": {"on_each_member's_sign": {"agree": 2, "disagree": 0}, "on_each_pair's_order": {"agree": 1, "disagree": 0}}, "r²SCAN against r²SCAN+rVV10": {"on_each_member's_sign": {"agree": 2, "disagree": 0}, "on_each_pair's_order": {"agree": 1, "disagree": 0}, "mean_difference": 0.111, "mean_absolute_difference_as_percent_of_the_mean_size": 3.9, "mean_absolute_difference_in_changes_between_members_as_percent_of_their_mean_size": 1.6}, "PBEsol against r²SCAN+rVV10": {"on_each_member's_sign": {"agree": 2, "disagree": 0}, "on_each_pair's_order": {"agree": 1, "disagree": 0}, "mean_difference": 0.268, "mean_absolute_difference_as_percent_of_the_mean_size": 9.5, "mean_absolute_difference_in_changes_between_members_as_percent_of_their_mean_size": 0.8}, "LDA against r²SCAN+rVV10": {"on_each_member's_sign": {"agree": 2, "disagree": 0}, "on_each_pair's_order": {"agree": 1, "disagree": 0}, "mean_difference": -0.031, "mean_absolute_difference_as_percent_of_the_mean_size": 1.1, "mean_absolute_difference_in_changes_between_members_as_percent_of_their_mean_size": 11.5}, "one-shot HSE06 against r²SCAN+rVV10": {"on_each_member's_sign": {"agree": 2, "disagree": 0}, "on_each_pair's_order": {"agree": 1, "disagree": 0}, "mean_difference": 0.355, "mean_absolute_difference_as_percent_of_the_mean_size": 12.5, "mean_absolute_difference_in_changes_between_members_as_percent_of_their_mean_size": 0.2}}}, {"quantity": "the mean surface stress, in N/m", "methods_and_checks": ["Single points, in VASP unless another code is named, on r²SCAN+rVV10 structures that the learned potential PET-MAD searched, at 0 K with static nuclei. One-shot HSE06 is HSE06's energy and levels on r²SCAN+rVV10's orbitals, without self-consistency. It hasn't been checked against measurements. A search with twice the effort, from another seed, found a lower form, by over 0.02 J/m², in 3 of 34 films with an ending or moved ions that keep their phase. The largest gain was 0.09 J/m², or 8% of their mean surface energy. The records give the forms so found, but a film with no such start may have missed as much."], "members": [{"member": "n = 2", "note": "It lies on another cut of the crystal than the one that breaks the fewest bonds, on which it ended higher or left its phase. Its cut leaves part of a rumpled layer on each face, so each of its layers here joins parts of two. Like films may lie on either cut, and a difference between them can be mainly due to that. The bare film that its change counts from lies on another cut of the crystal, so that change includes rearranging the film from one cut to the other.", "r²SCAN+rVV10": 2.86}, {"member": "n = 3", "r²SCAN+rVV10": 0.48}]}]}